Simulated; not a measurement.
{"formula": "Sr2CoNpO6", "space_group": "P2_1/c", "property": "Mössbauer parameters", "of": {"nucleus": "237Np"}, "method": {"name": "r²SCAN", "program": "dft", "known_error": "In our tests its isomer shifts missed 6 measured ones by 6 mm/s on average, of a range of 92."}, "notes": ["The parameters are for atoms at rest. They are calculated with harder PAW data than usual. Velocities are for the γ ray of 59.54 keV. They are calculated without the U, on the structure and in the magnetic order that r²SCAN+U gave. The coupling is eQVzz, for the ground level's tabulated quadrupole moment Q of +3886 mb (Stone, IAEA, INDC(NDS)-0833, 2021).", "The isomer shift is against NpAl₂, from the density at the nucleus by a straight line that is fitted to the measured shifts of 6 sites. So few sites, of which only one is in a metal, make the known error itself unsure. The one of Np(VI) was missed by 16 mm/s when it was left out of the fit. We haven't compared this nucleus's calculated couplings with measured ones.", "Spin–orbit coupling is left out, which can move the gradients at and beside Np. In our tests it moved some heavy elements' by next to nothing, and Bi's in Bi₂Se₃ by over half.", "The gradients are those of the magnetic state, whose order, uneven filling of the orbitals or slight distortion can give a site a gradient or an asymmetry that the structure's symmetry forbids.", "The line was fitted to shifts from −57 to +35 mm/s, so one outside that range may be further off.", "The remaining notes are on the crystal's structure and ground state.", "The ground state's moments on neptunium are the spins alone, without the orbital moments that spin–orbit coupling brings. The real moments on neptunium, and their order, may be quite different, or they may vanish.", "In our tests on oxides, the gap in r²SCAN with a U missed measured ones by 0.5 eV on average, and was about as often too wide as too narrow.", "With spin–orbit coupling a gap in r²SCAN+U is usually too narrow, so it needn't be nearer the real one than the gap without.", "r²SCAN+U can choose the wrong magnetic order, or give one to a crystal that really has none."], "caution": "The crystal's structure or ground state is in some doubt; see the notes after the results.", "values": {"sites": {"Np": {"isomer_shift_mm_per_s": -60, "quadrupole_coupling_mm_per_s": null}}}, "structure": {"cell": {"a": 5.766, "b": 5.796, "c": 9.971, "beta": 125.23}, "sites": [["Sr", "4e", 0.2422, 0.0333, 0.7489], ["Co", "2a", 0, 0, 0], ["Np", "2d", 0.5, 0, 0.5], ["O", "4e", 0.1823, 0.2135, 0.4648], ["O", "4e", 0.2491, 0.7176, 0.4614], ["O", "4e", 0.3222, 0.017, 0.2518]], "relaxed_in": "r²SCAN+U (U = 2.3 eV on Co and 1 eV on Np)", "starting_structure": "a calculated one from the Alexandria database"}, "ground_state": {"method": "r²SCAN+U", "program": "dft", "energy_above_hull_meV_per_atom": 0, "magnetic_order": "ferromagnetic"}, "notes_on_the_results": {"notes": ["At Np the calculation gives a quadrupole coupling eQVzz of +8.57 mm/s, from Vzz = +4.38 at 47° to its shortest bond (to O) and η = 0.71, with Vzz in 10²¹ V/m².", "No quadrupole coupling is given as a value, since the f shell may be partly filled, and this calculation can't be relied on for which of its orbitals are filled.", "No hyperfine field is given, since at Np it usually comes mostly from the 5f electrons' orbital moment, which needs spin–orbit coupling.", "The remaining notes are on the crystal's structure and ground state.", "The electrons with a U may settle in several states, and this is the lowest that a search found in this cell."]}, "run_times": {"this_property": ["r²SCAN single point (20 atoms, 36 k-points, spin-polarised): 53 s on 4 vCPUs (Intel Xeon).", "r²SCAN single point (20 atoms, 150 k-points, spin-polarised): 60 s on 16 vCPUs (Intel Xeon).", "r²SCAN single point with electric field gradients (20 atoms, 150 k-points, spin-polarised, 800 eV cutoff): 3.1 min on 16 vCPUs (Intel Xeon).", "Together these used 69 vCPU-minutes."]}}